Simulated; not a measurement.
{"formula": "C16H20O2P2", "space_group": "P2_1/c", "property": "relaxed structure and formation energy", "method": {"name": "r²SCAN+rVV10", "program": "dft", "known_error": "On molecular and organic crystals with hydrogen in our tests, none with a Hubbard U, it put 14 formation energies 0.1 eV per atom below their measured enthalpies, and made volumes 5% too small, on average. Its competing phases and elements may have used any of our builds. Put on one zero, their energies agreed within 0.13 meV per atom in nine of ten, but about one magnetic run in fifty ended in another state."}, "notes": ["The hull is built from a list of measured and predicted phases of these elements, in the same method. Most of those were relaxed by a learned potential and then loosely by DFT, which in a few left the potential's cell as it was.", "The formation energy leaves out zero-point energy, which matters with so much hydrogen.", "The cohesive energy is relative to free atoms, and not to free molecules.", "An organic compound can lie far above the hull and still keep, since its bonds change only over high barriers.", "The groups are judged by their atoms' distances, and leave out bonds to metals.", "A label such as C1 counts that element's sites, in the structure's order.", "The formation energy is relative to graphite, H₂ molecules, black P (measured enthalpies usually start from red P or else from white P, which lies higher) and O₂ molecules.", "Our list of phases has no other structure of this formula, so none was compared.", "In a crystal of molecules, the gap in r²SCAN+rVV10 was typically 35 to 45% narrower than by G₀W₀ in our tests."], "values": {"formation_energy_eV_per_atom": -0.131, "energy_above_hull_meV_per_atom": 187, "cohesive_energy_eV_per_atom": 4.7, "band_gap_eV": 2.78, "gap_is_direct": false, "least_direct_gap_eV": 2.85, "density_g_per_cm3": 1.36, "volume_Å3_per_atom": 9.36, "magnetic_order": "none", "covalent_groups_of_non_metals_per_formula_unit": {"C16H20O2P2": 1}, "dimensions_of_bonding": 0, "is_polar": false, "nearest_neighbours_Å": {"C–H": 1.08, "C–O": 1.36, "C–C": 1.38, "C–P": 1.71}, "neighbours": {"C1, C2 and C5": "3 H at 1.09 Å and 1 C at 1.53 to 1.54 Å", "C3": "4 C (1 at 1.50, 1 at 1.53 and 2 at 1.54 Å)", "C4": "1 O at 1.36 Å, 1 C at 1.50 Å (O–C–C 114°) and 1 P at 1.71 Å", "C6": "2 C at 1.40 and 1.41 Å (119° apart) and 1 P at 1.79 Å", "C7": "1 O at 1.37 Å and 2 C at 1.38 and 1.41 Å", "C8": "1 H at 1.08 Å and 2 C at 1.38 and 1.40 Å (C–C–C 117°)", "H1, H2, H3, H4, H5, H6, H7, H8, H9 and H10": "1 C at 1.08 to 1.09 Å", "P": "2 C at 1.71 and 1.79 Å (88° apart)", "O": "2 C at 1.36 and 1.37 Å (111° apart)"}, "lowest_mixture_of_other_formulas": [{"formula": "CH4", "space_group": "I-43m", "share_of_atoms": 0.375, "formation_energy_eV_per_atom": -0.258, "structure_is_from": "the Materials Project"}, {"formula": "C4H12P2O3", "space_group": "C2/c", "share_of_atoms": 0.35, "formation_energy_eV_per_atom": -0.635, "structure_is_from": "OQMD"}, {"formula": "C", "share_of_atoms": 0.258}, {"formula": "P", "share_of_atoms": 0.017}], "energy_above_that_mixture_meV_per_atom": 187}, "structure": {"cell": {"a": 5.423, "b": 7.197, "c": 19.876, "beta": 105.22}, "sites": [["C", "4e", 0.0193, 0.1958, 0.2046], ["C", "4e", 0.0484, 0.0166, 0.8987], ["C", "4e", 0.1435, 0.1105, 0.1511], ["C", "4e", 0.2285, 0.2373, 0.6108], ["C", "4e", 0.3771, -0.0042, 0.1896], ["C", "4e", 0.3724, 0.5233, 0.0524], ["C", "4e", 0.4243, 0.3471, 0.0284], ["C", "4e", 0.451, 0.6815, 0.023], ["H", "4e", 0.0322, 0.5758, 0.5612], ["H", "4e", 0.0393, 0.5861, 0.2651], ["H", "4e", 0.1009, 0.1316, 0.8693], ["H", "4e", 0.1495, 0.7222, 0.8208], ["H", "4e", 0.1543, 0.2145, 0.7408], ["H", "4e", 0.221, 0.5598, 0.4243], ["H", "4e", 0.315, 0.6172, 0.718], ["H", "4e", 0.4168, 0.6793, 0.5392], ["H", "4e", 0.4753, 0.5647, 0.6534], ["H", "4e", 0.5126, 0.0817, 0.2271], ["P", "4e", 0.209, 0.4987, 0.1193], ["O", "4e", 0.3421, 0.2982, 0.5613]], "relaxed_in": "r²SCAN+rVV10", "before_relaxation": {"source": "a measured one from the Crystallography Open Database", "space_group": "P2_1/c", "cell": {"a": 5.495, "b": 7.22, "c": 19.893, "beta": 104.68}, "sites": [["C", "4e", 0.0191, 0.2032, 0.2033], ["C", "4e", 0.0436, 0.0095, 0.8984], ["C", "4e", 0.1435, 0.1164, 0.1509], ["C", "4e", 0.2297, 0.2325, 0.6106], ["C", "4e", 0.3712, 0.0029, 0.1892], ["C", "4e", 0.3742, 0.5235, 0.0521], ["C", "4e", 0.4244, 0.3488, 0.0284], ["C", "4e", 0.4527, 0.6806, 0.0228], ["H", "4e", 0.0345, 0.5597, 0.5663], ["H", "4e", 0.0354, 0.6054, 0.2696], ["H", "4e", 0.0921, 0.1115, 0.872], ["H", "4e", 0.1273, 0.7242, 0.8212], ["H", "4e", 0.1396, 0.2156, 0.7346], ["H", "4e", 0.1935, 0.562, 0.4212], ["H", "4e", 0.3156, 0.5976, 0.7149], ["H", "4e", 0.4228, 0.6982, 0.5375], ["H", "4e", 0.4552, 0.5494, 0.6556], ["H", "4e", 0.4889, 0.0831, 0.2218], ["P", "4e", 0.2122, 0.5003, 0.1187], ["O", "4e", 0.3426, 0.2958, 0.5613]]}}, "measured": ["Measured at 100 K: a = 5.495 Å, b = 7.220 Å, c = 19.893 Å and β = 104.68° (Journal of the American Chemical Society, 2010; COD 4102221). The relaxed volume is 2.0% smaller. In the measured cell, the relaxed fractional coordinates put every atom but H within 0.06 Å of its measured place, and every H within 0.17 Å. A measured place of H is often rough, above all where it was found with X-rays, which hardly see H and put it too near the atom that it is bonded to."], "notes_on_the_results": {"notes": ["DFT reaches this structure both by itself and after a learned potential has taken the relaxation's first steps. No distortion of lower symmetry was looked for, except any that an order of spins or orbitals brings, so the crystal may be unstable against one.", "The strongest bonds, judged by their lengths, form separate C₁₆H₂₀P₂O₂ groups, and the shortest contact between those is H–H at 2.34 Å. Between atoms other than H it is C–O at 3.47 Å.", "No moments survive from a start with parallel spins.", "The band gap is indirect, from a point near k = (0, 0.47, 0) to the zone-boundary point k = (0.5, 0.5, 0). The least direct gap lies at the zone-boundary point k = (0, 0.5, 0.5). Here k is in the reciprocal axes of the conventional cell."]}, "run_times": {"relaxation_and_ground_state": ["The learned potential PET-MAD, first guess at the structure, which DFT may not use (80 atoms): 53 s on 4 vCPUs (AMD EPYC).", "r²SCAN+rVV10 single point, 2 runs (80 atoms, spin-polarised): 13 s (18 k-points) and 32 s (12 k-points) on 16 vCPUs.", "r²SCAN+rVV10 relaxation, 5 runs (80 atoms): from 10 s (16 k-points, 2 steps) to 56 s (12 k-points, 13 steps) on 16 vCPUs, summing to 2.1 min.", "r²SCAN+rVV10 single point with band energies, 6 runs (80 atoms, 16 k-points): from 8 s (bands at 10 k-points) to 51 s (bands at 37 k-points) on 16 vCPUs, summing to 1.9 min.", "Together these used 80 vCPU-minutes."]}}